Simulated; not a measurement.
{"formula": "Ba2ScMoO6", "space_group": "I4/mmm", "property": "altermagnetism and spin splitting", "method": {"name": "r²SCAN+U (U = 2.7 eV on Mo)", "program": "dft", "known_error": "Its classing of a given order agreed with a second analysis for all 137 antiferromagnets in our tests, so it is as sure as the calculated order and structure."}, "notes": ["In the calculated order, spins are opposed in half of the Mo–Mo pairs at 5.78 Å and in all at 5.83 Å. The real crystal's pattern can be another.", "The remaining notes are on the crystal's structure and ground state.", "The gap in r²SCAN+U may be too narrow, but a U on Mo or W can also open a gap in a crystal that is really a metal.", "r²SCAN+U can choose the wrong magnetic order, or give one to a crystal that really has none.", "A U can give moments to a compound with one d electron that really has none, as it does the metal SrVO₃, and VO₂, whose ions really pair."], "values": {"is_altermagnet": false, "largest_spin_moment_within_a_sphere_μB": 0.51}, "structure": {"cell": {"a": 5.835, "c": 8.094}, "sites": [["Ba", "4d", 0, 0.5, 0.25], ["Sc", "2a", 0, 0, 0], ["Mo", "2b", 0, 0, 0.5], ["O", "4e", 0, 0, 0.264], ["O", "8h", 0.2548, 0.2548, 0]], "relaxed_in": "r²SCAN+U (U = 2.7 eV on Mo)", "starting_structure": "a calculated one from the Alexandria database"}, "ground_state": {"method": "r²SCAN+U", "program": "dft", "energy_above_hull_meV_per_atom": 0, "magnetic_order": "antiferromagnetic"}, "notes_on_the_results": {"notes": ["It isn't an altermagnet, since a translation takes one spin's atoms to the other's, which makes the two spins' bands the same at every k-point. None of the orders that were searched is one."]}}